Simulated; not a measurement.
{"formula": "Au14GaGe", "space_group": "Amm2", "property": "Mössbauer parameters", "of": {"nucleus": "197Au"}, "method": {"name": "r²SCAN", "program": "dft", "known_error": "Those of linear gold(I) were 11 to 38% too small, and those of square-planar gold(III) up to 1.9 mm/s off, most of all where the measured one is near zero."}, "notes": ["Spin–orbit coupling is left out, which can move the gradients at and beside Au. In our tests it moved some heavy elements' by next to nothing, and Bi's in Bi₂Se₃ by over half.", "Where the asymmetry is near 1, the signs and Vzz's axis say little."], "caution": "Some of these results are doubtful; see the notes after them.", "values": {"sites": {"Au1": {"isomer_shift_mm_per_s": null, "quadrupole_splitting_mm_per_s": 0.22, "Vzz_1e21_V_per_m2": 1.98, "asymmetry": 0.6, "Vzz_axis": "along a"}, "Au2": {"isomer_shift_mm_per_s": null, "quadrupole_splitting_mm_per_s": -0.31}, "Au3": {"isomer_shift_mm_per_s": null, "quadrupole_splitting_mm_per_s": 0.55, "Vzz_1e21_V_per_m2": 4.92, "asymmetry": 0.58, "Vzz_axis": "towards a neighbouring Ge"}, "Au4": {"isomer_shift_mm_per_s": null, "quadrupole_splitting_mm_per_s": 0.45, "Vzz_1e21_V_per_m2": 4.0, "asymmetry": 0.56, "Vzz_axis": "towards a neighbouring Ga"}, "Au5": {"isomer_shift_mm_per_s": null, "quadrupole_splitting_mm_per_s": 0.3, "Vzz_1e21_V_per_m2": 2.62, "asymmetry": 0.76, "Vzz_axis": "along a"}, "Au6": {"isomer_shift_mm_per_s": null, "quadrupole_splitting_mm_per_s": 1.28, "Vzz_1e21_V_per_m2": 10.9, "asymmetry": 0.81, "Vzz_axis": "along c"}, "Au7": {"isomer_shift_mm_per_s": null, "quadrupole_splitting_mm_per_s": 0.63, "Vzz_1e21_V_per_m2": 5.61, "asymmetry": 0.63, "Vzz_axis": "at 35° to its shortest bond (to Ga)"}}}, "structure": {"cell": {"a": 9.463, "b": 5.885, "c": 10.051}, "sites": [["Au", "2a", 0, 0, 0.0007], ["Au", "2a", 0, 0, 0.5], ["Au", "4c", 0.2469, 0, 0.6683], ["Au", "4c", 0.2523, 0, 0.1669], ["Au", "4d", 0, 0.2482, 0.2522], ["Au", "4e", 0.5, 0.2486, 0.7434], ["Au", "8f", 0.2579, 0.2488, 0.9194], ["Ga", "2b", 0.5, 0, 0.9966], ["Ge", "2b", 0.5, 0, 0.4968]], "relaxed_in": "r²SCAN", "starting_structure": "a calculated one from the Alexandria database"}, "ground_state": {"method": "r²SCAN", "program": "dft", "energy_above_hull_meV_per_atom": 58, "magnetic_order": "none"}, "notes_on_the_results": {"notes": ["The parameters are for atoms at rest. Velocities are for the γ ray of 77.3 keV. The splitting has the sign of eQVzz, for the ground level's tabulated quadrupole moment Q of +547 mb (Stone, IAEA, INDC(NDS)-0833, 2021). A site's number counts its element's sites in the structure's order.", "At Au1 the isomer shift comes out as −1.05 mm/s.", "At Au1, a coarser mesh of k-points changes the quadrupole splitting by 0.05 mm/s.", "At Au2 the isomer shift comes out as −0.88 mm/s.", "At Au2, a coarser mesh of k-points changes the quadrupole splitting by 0.08 mm/s.", "So its gradient, in 10²¹ V/m², isn't given as a value: Vzz = −2.69 along c and η = 0.67.", "At Au3 the isomer shift comes out as −0.95 mm/s.", "At Au3, a coarser mesh of k-points changes the quadrupole splitting by 0.04 mm/s.", "At Au4 the isomer shift comes out as −0.91 mm/s.", "At Au4, a coarser mesh of k-points changes the quadrupole splitting by 0.05 mm/s.", "At Au5 the isomer shift comes out as −0.78 mm/s.", "At Au5, a coarser mesh of k-points changes the quadrupole splitting by 0.06 mm/s.", "At Au6 the isomer shift comes out as +0.31 mm/s.", "At Au7 the isomer shift comes out as −0.41 mm/s.", "At Au7, a coarser mesh of k-points changes the quadrupole splitting by 0.06 mm/s.", "By Löwdin's projections in the DFT code, Au3's d orbitals hold 9.76 electrons, and dxy + dx²−y² − (dxz + dyz)/2 − dz² is +0.02, with z along the axis of Vzz; Au6's d orbitals hold 9.71 electrons, and dxy + dx²−y² − (dxz + dyz)/2 − dz² is +0.05, with z along the axis of Vzz; Au7's d orbitals hold 9.73 electrons, and dxy + dx²−y² − (dxz + dyz)/2 − dz² is +0.03, with z along the axis of Vzz. These counts move charge from anions to cations, so they compare only between sites with like neighbours, and to about 0.03 electron. A positive imbalance makes Vzz more positive, but uneven p orbitals, which aren't counted, often outweigh it.", "The isomer shift is against a source in Pt, from the density at the nucleus by a straight line that is fitted to the measured shifts of 12 sites. It misses those by nearly a fifth of their range, so the shift isn't given as a value."]}, "run_times": {"this_property": ["r²SCAN single point with electric field gradients (16 atoms, 847 k-points): 98 s on 16 vCPUs (Intel Xeon).", "r²SCAN single point with electric field gradients on a coarser k-mesh as a check (16 atoms, 336 k-points): 2.3 min on 4 vCPUs (Intel Xeon).", "r²SCAN single point (16 atoms, 864 k-points): 2.4 min on 16 vCPUs (Intel Xeon).", "Together these used 74 vCPU-minutes."]}}